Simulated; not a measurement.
{"formula": "FeGaTeO6", "space_group": "P-31c", "property": "magnetic ordering temperature, exchange couplings and magnons", "method": {"name": "r²SCAN+U (U = 2.5 eV on Fe) fit to collinear orders' energies, with a classical Monte Carlo", "program": "The DFT code and UppASD 6.0.2", "known_error": "On oxides and fluorides with a U it was mostly too low, and came within a quarter of the measured ordering temperature for 7 of 9 in our first test but only 1 of 11 in a second, where it gave 0.1 to 2 times the measured one, and it was far too high for a ferromagnetic iodide."}, "notes": ["The couplings are from the energies of collinear orders, with the relaxed crystal held. 11 runs were made, in cells of up to 36 atoms. The k-meshes have 24 to 75 points.", "The magnons are from linear spin-wave theory without anisotropy.", "The Curie–Weiss temperature is much rougher than an ordering temperature, and can have the wrong sign where couplings compete.", "A coupling's neighbours are the number of such pairs that an atom of its first site has, on average.", "With the same couplings, quantum spins S would have mean-field and Curie–Weiss temperatures (S + 1)/S times as large as these classical ones.", "With a U the couplings and magnons may still be too strong. Classical spins order too low, which can hide that in the temperature.", "The values leave out spin–orbit coupling.", "The remaining notes are on the crystal's structure and ground state.", "In our tests on oxides, the gap in r²SCAN with a U missed measured ones by 0.5 eV on average, and was about as often too wide as too narrow.", "r²SCAN+U can choose the wrong magnetic order, or give one to a crystal that really has none."], "values": {"neel_temperature_K": 61, "mean_field_temperature_K": 79, "curie_weiss_temperature_K": -87, "model_keeps_the_order": true, "magnon_bandwidth_meV": 8.6, "fastest_magnon_speed_km_per_s": 5.7, "slowest_magnon_speed_km_per_s": 4.2, "mean_spins_with_what_they_induce_μB": {"Fe": 5.0}, "chief_couplings": [{"pair": "Fe–Fe", "distance_Å": 4.39, "neighbours": 2, "spins": "opposed", "J_meV": -1.09}, {"pair": "Fe–Fe", "distance_Å": 5.0, "neighbours": 6, "spins": "parallel", "J_meV": -0.17}, {"pair": "Fe–Fe", "distance_Å": 6.66, "neighbours": 6, "spins": "opposed", "J_meV": -3.21}]}, "structure": {"cell": {"a": 5.005, "c": 8.782}, "sites": [["Fe", "2b", 0, 0, 0], ["Ga", "2c", "1/3", "2/3", 0.25], ["Te", "2d", "2/3", "1/3", 0.25], ["O", "12i", 0.0073, 0.3476, 0.6303]], "relaxed_in": "r²SCAN+U (U = 2.5 eV on Fe)", "starting_structure": "a calculated one from the Alexandria database"}, "ground_state": {"method": "r²SCAN+U", "program": "dft", "energy_above_hull_meV_per_atom": 71, "magnetic_order": "antiferromagnetic"}, "notes_on_the_results": {"notes": ["They are fitted to E = −Σ J e·e over pairs of unit vectors, so a positive J favours parallel spins. There are 4 couplings, out to 8.8 Å, which take in those of longer bonds. Of the couplings, 1 is too small to tell from none, and taken as none. The fit has no separate term for 2 bonds within that reach. The fit misses the energies by 0.09 meV per spin, where those energies span 21 meV per spin.", "All of one atom's couplings add up to: Fe +20.4 meV. In such a sum each counts as positive where it favours this order. In the model, parallel spins lie 21 meV per spin above this order, with the structure held.", "In the model this order is stable against every small turn, so no spiral, canting or other order lies lower."]}, "run_times": {"this_property": ["r²SCAN+U single point, 2 runs (18 atoms, 75 k-points, spin-polarised): 12 to 13 s each on 4 vCPUs (AMD EPYC).", "r²SCAN+U single point, 9 runs (36 atoms, spin-polarised): from 10 s (48 k-points) to 20 s (24 k-points) on 16 vCPUs (AMD EPYC), summing to 2.1 min.", "UppASD, classical Heisenberg Monte Carlo temperature scan with the model's ground state and spin waves (2 spins and 14 couplings per cell, supercells of some thousands of spins): 18 s on 16 vCPUs (Intel Xeon).", "Together these used 40 vCPU-minutes."]}}